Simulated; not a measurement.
{"formula": "GaAsO4", "space_group": "I4_1md", "property": "relaxed structure and formation energy", "method": {"name": "r²SCAN", "program": "dft", "known_error": "On oxides and halides in our tests, it missed measured formation enthalpies by 0.07 eV per atom and volumes by 1% on average. Its competing phases and elements may have used any of our builds. Put on one zero, their energies agreed within 0.13 meV per atom in nine of ten, but about one magnetic run in fifty ended in another state."}, "notes": ["A learned potential took the relaxation's first steps, and DFT finished it. No distortion of lower symmetry was looked for, except any that an order of spins or orbitals brings, so the crystal may be unstable against one.", "The hull is built from a list of measured and predicted phases of these elements, in the same method. Most of those were relaxed by a learned potential and then loosely by DFT, which in a few left the potential's cell as it was.", "A label such as O1 counts that element's sites, in the structure's order.", "The formation energy is relative to α-Ga, black As (not its usual form) and O₂ molecules.", "The gap in r²SCAN is typically 20 to 30% too narrow, by our tests."], "structure": {"cell": {"a": 6.282, "c": 5.801}, "sites": [["Ga", "4a", 0, 0, 0], ["As", "4a", 0, 0, 0.4821], ["O", "8b", 0, 0.1904, 0.7291], ["O", "8b", 0, 0.1931, 0.2603]], "relaxed_in": "r²SCAN", "before_relaxation": {"source": "a calculated one from the Open Quantum Materials Database", "space_group": "I4_1md", "cell": {"a": 6.307, "c": 5.859}, "sites": [["Ga", "4a", 0, 0, 0], ["As", "4a", 0, 0, 0.4823], ["O", "8b", 0, 0.1903, 0.7299], ["O", "8b", 0, 0.1938, 0.2586]]}}, "values": {"formation_energy_eV_per_atom": -1.596, "energy_above_hull_meV_per_atom": 54, "cohesive_energy_eV_per_atom": 4.44, "band_gap_eV": 1.17, "gap_is_direct": true, "least_direct_gap_eV": 1.17, "density_g_per_cm3": 6.05, "volume_Å3_per_atom": 9.54, "magnetic_order": "none", "dimensions_of_bonding": 3, "is_polar": true, "nearest_neighbours_Å": {"As–O": 1.77, "Ga–O": 1.93}, "neighbours": {"Ga": "6 O (2 at 1.93, 2 at 1.94 and 2 at 1.97 Å) [GaO₆ octahedron, angles 75 to 104°]", "As": "6 O (2 at 1.77, 2 at 1.87 and 2 at 1.95 Å) [AsO₆ octahedron, angles 80 to 97°]", "O1": "2 As at 1.87 and 1.95 Å and 1 Ga at 1.97 Å", "O2": "1 As at 1.77 Å and 2 Ga at 1.93 and 1.94 Å"}, "shortest_distances_of_other_pairs_Å": {"Ga–Ga": 3.46}, "lowest_mixture_of_other_formulas": [{"formula": "Ga3O3(AsO4)", "space_group": "R3m", "share_of_atoms": 0.611, "formation_energy_eV_per_atom": -1.832, "structure_is_by_analogy": true}, {"formula": "As2O5", "space_group": "P2_12_12_1", "share_of_atoms": 0.389, "formation_energy_eV_per_atom": -1.209, "structure_is_from": "the Materials Project"}], "energy_above_that_mixture_meV_per_atom": -6}, "measured": ["Measured on GaAsO4 (hexagonal, P3121): density 4.2 g/cm³ (calculated from X-ray cell).", "Measured on GaAsO4 (hexagonal, P3121): density 4.2 g/cm³.", "Measured on GaAsO4 (P3121): formation enthalpy -240.6 kcal/mol (298 K).", "Measured on GaAsO4 (P3121): volume 13.61 Å³/atom (173 K, diffraction).", "Measured on GaAsO4 (P3121): volume 13.63 Å³/atom (293 K, diffraction)."], "notes_on_the_results": {"notes": ["Through its 6 O, Ga shares edges with 2 As, and corners with 4 Ga (Ga–O–Ga 127°) and 4 As. Through its 6 O, As shares edges with 2 Ga, and corners with 4 Ga and 4 As (As–O–As 130°).", "The crystal lies 54 meV per atom above another structure of this formula, a measured one (COD 1518033) in space group P3_121. That structure has a formation energy of −1.650 eV per atom and 13.8 Å³ per atom, and is listed with 18 atoms in its primitive cell. On its own mesh of k-points, that structure's gap is 4.1 eV in r²SCAN.", "No moments survive from a start with parallel spins.", "The band gap is direct, at Γ."]}, "run_times": {"relaxation_and_ground_state": ["The learned potential PET-MAD, first guess at the structure, which DFT may not use (12 atoms): 14 s on 4 vCPUs (Intel Xeon).", "r²SCAN single point, 2 runs (12 atoms): 10 s (72 k-points, spin-polarised) and 14 s (7×7×7 k-mesh) on 4 vCPUs (Intel Xeon).", "r²SCAN relaxation (12 atoms, 72 k-points, 5 steps): 15 s on 4 vCPUs (Intel Xeon).", "r²SCAN single point with band energies, 2 runs (12 atoms, 72 k-points): 7 s (bands at 3 k-points) and 15 s (bands at 59 k-points) on 4 vCPUs (Intel Xeon).", "Together these used 5.0 vCPU-minutes."]}}